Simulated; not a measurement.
{"formula": "NaLiThS3", "space_group": "P2_1/m", "property": "effective masses", "method": {"name": "r²SCAN without spin–orbit coupling or phonons, as the bare bands' conductivity masses, averaged over each edge's carriers at 300 K", "program": "The DFT code and BoltzTraP2 26.3.1", "known_error": "We have no test on the bands of thorium, whose masses depend strongly on the functional."}, "notes": ["A carrier's mass is the harmonic mean over directions.", "The distance to the next band is the least at one k-point, among the states within 0.1 eV of the edge.", "In reality an actinide's 5f bands are much changed by spin–orbit coupling and by correlation, which are left out, so the figures for any edge that is made of them are only a rough guide.", "The remaining notes are on the crystal's structure and ground state.", "The gap in r²SCAN is typically 20 to 30% too narrow, by our tests."], "caution": "The crystal's structure or ground state is in some doubt; see the notes after the results.", "values": {"electron_mass_mₑ": 1.1, "electron_masses_by_direction_mₑ": {"along b": 0.78, "along [10−1]": 0.81, "at 19° from [101]": 3.7}, "electron_density_of_states_mass_mₑ": 1.3, "effective_density_of_conduction_states_at_300_K_per_cm3": 3.6e+19, "conduction_bottom_at": "Γ", "distance_to_the_next_conduction_band_eV": 0.25, "hole_mass_mₑ": 1.6, "hole_masses_by_direction_mₑ": {"at 2° from [101]": 0.67, "along b": 3.7, "at 16° from [10−1]": 12}, "hole_density_of_states_mass_mₑ": 4.9, "effective_density_of_valence_states_at_300_K_per_cm3": 2.7e+20, "valence_top_at": "Γ", "distance_to_the_next_valence_band_eV": 0.15}, "structure": {"cell": {"a": 6.984, "b": 4.144, "c": 9.566, "beta": 91.3}, "sites": [["Na", "2e", 0.0857, 0.25, 0.1798], ["Li", "2e", 0.8083, 0.25, 0.4811], ["Th", "2e", 0.4071, 0.25, 0.8076], ["S", "2e", 0.0803, 0.25, 0.6591], ["S", "2e", 0.4362, 0.25, 0.3364], ["S", "2e", 0.7261, 0.25, 0.009]], "relaxed_in": "r²SCAN", "starting_structure": "a calculated one from the Alexandria database"}, "ground_state": {"method": "r²SCAN", "program": "dft", "energy_above_hull_meV_per_atom": 47, "magnetic_order": "none"}, "notes_on_the_results": {"notes": ["The remaining notes are on the crystal's structure and ground state.", "The crystal's relaxation moved far from the starting structure."]}, "run_times": {"this_property": ["r²SCAN single point with band energies, 5 runs (12 atoms, 36 k-points): from 5 s (bands at 261 k-points) to 16 s (bands at 320 k-points) on 16 vCPUs, summing to 46 s.", "r²SCAN single point with band energies (12 atoms, 36 k-points, bands at 19 k-points): 9 s on 4 vCPUs (Intel Xeon).", "BoltzTraP2, band interpolation and Boltzmann transport (12 atoms, 6 bands, 595 irreducible k-points): 19 s on 4 vCPUs (Intel Xeon).", "Together these used 14 vCPU-minutes."]}}